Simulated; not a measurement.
{"formula": "NiTeO4", "space_group": "P2_1/c", "property": "band gap", "method": {"name": "HSE06, without phonons or spin–orbit coupling, but for the values that name the coupling", "program": "dft", "known_error": "In our tests on 44 magnetic insulators of 3d metals, HSE06 missed the measured gap, mostly an edge of absorption, by 0.7 eV on average, and was usually too wide."}, "notes": ["Whether the gap is direct is judged in the zone of the magnetic cell, which is twice as large as the crystal's primitive cell and folds its bands.", "Excitations within a partly filled d shell can absorb light far below this gap.", "That is with the moments along c, and is only an estimate, since a magnet's band edges may be other states in the two methods.", "The remaining notes are on the crystal's structure and ground state.", "r²SCAN+U can choose the wrong magnetic order, or give one to a crystal that really has none."], "structure": {"cell": {"a": 5.547, "b": 4.662, "c": 5.568, "beta": 113.33}, "sites": [["Ni", "2a", 0, 0, 0], ["Te", "2d", 0.5, 0, 0.5], ["O", "4e", 0.1748, 0.1823, 0.3617], ["O", "4e", 0.3518, 0.7187, 0.6706]], "relaxed_in": "r²SCAN+U (U = 2.4 eV on Ni)", "starting_structure": "a calculated one from the Materials Project"}, "values": {"band_gap_eV": 2.68, "gap_type": "indirect, but nearly direct", "least_direct_gap_eV": 2.69, "band_gap_with_spin_orbit_eV": 2.68, "sizes_of_the_largest_moments_within_atomic_spheres_μB": {"Ni": 1.72}}, "ground_state": {"method": "r²SCAN+U", "program": "dft", "energy_above_hull_meV_per_atom": 0, "band_gap_eV": 1.77, "band_gap_with_spin_orbit_eV": 1.77, "magnetic_order": "antiferromagnetic"}, "notes_on_the_results": {"notes": ["Spin–orbit coupling doesn't change the gap in r²SCAN+U on this structure, and so is taken not to change HSE06's."]}, "run_times": {"this_property": ["HSE06 single point with band energies (24 atoms, 32 k-points, bands at 4 k-points, spin-polarised): 69 s on 16 vCPUs (AMD EPYC)."]}}